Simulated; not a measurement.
{"formula": "SrZrO3", "space_group": "I4/mcm", "property": "point defect", "of": {"defect": "O vacancy", "site": ["O", "4a", 0, 0, 0.25]}, "method": {"name": "DD-RSH-CAM supercell at one k-point, with the atoms held where r²SCAN left them after a search in PBEsol, and corrected for its size", "program": "VASP 6.6.1, with our DFT code for the band gap and the permittivities, and pydefect 0.10.1 for the correction", "known_error": "Seven anion vacancies' levels were 0.2 eV from measured ones on average."}, "notes": ["VASP then ran DD-RSH-CAM on three of the defect's structures and on the perfect cell, with the atoms held. Those are the states that were stable in r²SCAN or might become so, and the hybrid hasn't tested any other charge. The valence-band top is the perfect cell's highest level, moved by r²SCAN's step from its k-point to the true top, and the gap of 6.5 eV is DD-RSH-CAM's by our DFT code. DD-RSH-CAM's share of exact exchange falls from 100% at short range to 24% at long range, which is the inverse of the crystal's electronic permittivity, and is half way between at 0.3 Å. Where a band edge is made of d levels whose shell isn't full, DD-RSH-CAM's gap can be far too wide: by 1 to 3 eV in the monoxides from MnO to NiO (Liu et al., 2020, J. Phys.: Condens. Matter 32, 015502). In our tests it is 0.7 eV too wide in TiO₂, whose shell is empty, and in LiCoO₂, whose cobalt has no moment, it is 6.5 eV where HSE06 gives 4.2.", "The remaining notes are on the crystal's structure and ground state.", "A real form can lie above another if it is made at high pressure or temperature. DFT can also misrank two forms, as r²SCAN puts rutile above anatase, and hcp Co above bcc.", "The gap in r²SCAN is typically 20 to 30% too narrow, by our tests."], "caution": "Some of these results are doubtful; see the notes after them.", "values": {"host_band_gap_eV": 6.48, "stable_charges": [2, 1, 0], "further_charges_may_be_stable": true, "transition_levels": [{"charges": "+2/+1", "above_valence_band_eV": 4.48, "below_conduction_band_eV": 2.01}, {"charges": "+1/0", "above_valence_band_eV": 5.09, "below_conduction_band_eV": 1.39}]}, "structure": {"cell": {"a": 5.771, "c": 8.358}, "sites": [["Sr", "4b", 0, 0.5, 0.25], ["Zr", "4c", 0, 0, 0], ["O", "4a", 0, 0, 0.25], ["O", "8h", 0.192, 0.692, 0]], "relaxed_in": "r²SCAN", "starting_structure": "a calculated one from the Materials Project"}, "ground_state": {"method": "r²SCAN", "program": "our DFT code", "energy_above_hull_meV_per_atom": 10, "magnetic_order": "none"}, "notes_on_the_results": {"notes": ["The perfect crystal gains by a distortion that a defect or a carrier set off in another calculation, so it is probably unstable at 0 K, and these numbers are for the undistorted form.", "Charges from +2 to 0 were calculated, in a supercell of 60 atoms whose images lie 10.0 Å apart. There, at one mean-value k-point, away from Γ, VASP relaxed eight defect structures with PBEsol, and then, with r²SCAN, the best at each charge that the defect held. A relaxation stops, often at its first step in the second functional, once it is predicted to gain under 4 meV more in the first or 8 meV in the second, and that gain is counted. One that runs out of steps may have up to 50 meV left. The size correction (after Kumagai and Oba) uses a static permittivity of 30 to 52 by axis. Of two sites it is on the one that is lowest at a charge of +2, by 0.03 eV in PBEsol. Its other charges were started only there, and on another site its levels may differ.", "As the Fermi level rises through the gap, the defect's charge goes from +2 to +1, then 0. (+2/+1) lies 4.48 eV above the valence-band top and 2.01 eV below the conduction-band bottom. (+1/0) lies 5.09 eV above the valence-band top and 1.39 eV below the conduction-band bottom. No negative state was found to be stable in the gap.", "Counting from the valence-band top, the study from r²SCAN's energies, in HSE06's gap of 5.2 eV, has (+2/+1) at 3.68 eV; (+1/0) at 4.32 eV. That puts (+2/+1) 1.55 eV and (+1/0) 0.91 eV below HSE06's conduction-band bottom.", "At a charge of +2, its 2 nearest Zr (at first 2.09 Å away) move about 0.1 Å outwards. At a charge of +1, with one unpaired electron and 43% of the atoms' spin on two Zr, its 2 nearest Zr (at first 2.09 Å away) move about 0.05 Å outwards. At a charge of 0, its 2 nearest Zr (at first 2.09 Å away) move about 0.05 Å inwards.", "No run was made at a negative charge, since the search stops where PBEsol shows no level of the defect's own for more electrons, so such a state isn't ruled out.", "The remaining notes are on the crystal's structure and ground state.", "The crystal lies 10 meV per atom above another structure of this formula, a measured one (COD 1528398) in space group Pnma."]}, "run_times": {"this_property": ["Our DFT code, r²SCAN DFPT permittivity and Born charges with their ground state (10 atoms, 75 k-points, further k-points of its own for the field's response): 19 s on 4 vCPUs (AMD EPYC).", "Our DFT code, RPA@r²SCAN dielectric matrix at one q-point with its ground state (10 atoms, 4 k-points, 1,249 empty bands, 150 eV screening cutoff): 31 s on 16 vCPUs (Intel Xeon).", "Our DFT code, DD-RSH-CAM single point (10 atoms, 75 k-points): 19 s on 16 vCPUs (AMD EPYC).", "Our DFT code, DD-RSH-CAM's screened stand-in single point with band energies (10 atoms, 75 k-points, bands at 3 k-points): 49 s on 16 vCPUs (AMD EPYC).", "Our DFT code, r²SCAN single point (10 atoms, 75 k-points): 4 s on 4 vCPUs (AMD EPYC).", "Our DFT code, HSE06 single point with band energies (10 atoms, 75 k-points, bands at 3 k-points): 31 s on 16 vCPUs (AMD EPYC).", "Our DFT code, r²SCAN single point with band energies (10 atoms, 5×5×5 k-mesh, bands at 4 k-points): 5 s on 4 vCPUs (AMD EPYC).", "Our DFT code, r²SCAN DFPT Γ-point phonons, permittivity and Born charges with their ground state (10 atoms, 75 k-points, further k-points of its own for the field's response): 15 s on 16 vCPUs (AMD EPYC).", "pydefect, finite-size charge corrections, 9 runs: 2 to 3 s each on 4 vCPUs (AMD EPYC), summing to 22 s.", "Its runs, timed or not, include those on the perfect crystal, and the semilocal search for the defect's structures."]}}